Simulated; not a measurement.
{"formula": "Li3TaS4", "space_group": "P-43m", "property": "band gap", "method": {"name": "HSE06, without phonons or spin–orbit coupling, but for the values that name the coupling", "program": "dft", "known_error": "In our tests on crystals other than halides to which it gave 4 to 6 eV, HSE06 missed 14 measured band gaps by 0.4 eV on average, nearly always too narrow, and 28 edges of absorption by as much, either way."}, "notes": ["The change that spin–orbit coupling makes to the gap is from HSE06 made self-consistent with it."], "values": {"band_gap_eV": 4.17, "gap_type": "indirect", "valence_top_at": "M", "conduction_bottom_at": "X", "least_direct_gap_eV": 4.49, "least_direct_gap_at": "M", "band_gap_with_spin_orbit_eV": 4.16, "least_direct_gap_with_spin_orbit_eV": 4.47}, "structure": {"cell": {"a": 6}, "sites": [["Li", "3c", 0, 0.5, 0.5], ["Ta", "1b", 0.5, 0.5, 0.5], ["S", "4e", 0.2817, 0.2817, 0.2817]], "relaxed_in": "r²SCAN+rVV10", "starting_structure": "a calculated one, made by putting other elements into a structure from the Materials Project or the Crystallography Open Database and relaxing it with the learned potential PET-OMat"}, "ground_state": {"method": "r²SCAN+rVV10", "program": "dft", "energy_above_hull_meV_per_atom": 101, "band_gap_eV": 3.5, "band_gap_with_spin_orbit_eV": 3.49, "magnetic_order": "none"}, "notes_on_the_results": {"notes": ["The remaining notes are on the crystal's structure and ground state.", "The crystal lies 101 meV per atom above another structure of this formula, one built by analogy with a form of Li₃NbS₄, in space group I-43m."]}, "run_times": {"this_property": ["HSE06 single point (8 atoms, 32 k-points): 7 s on 16 vCPUs (Intel Xeon).", "HSE06 single point with band energies (8 atoms, 3×3×3 k-mesh, bands at 2 k-points): 8 s on 16 vCPUs (Intel Xeon).", "HSE06+SOC single point with band energies (8 atoms, 3×3×3 k-mesh, bands at 2 k-points): 47 s on 16 vCPUs (Intel Xeon).", "Together these used 17 vCPU-minutes."]}}